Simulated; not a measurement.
{"material": "amorphous Y₀.₆Zr₀.₄O₁.₇ on GaN", "family": "amorphous insulators on GaN and silicon carbide", "design": {"channel": "GaN", "host": "Y", "guest": "Zr", "share": 0.4, "nitrogen": 0}, "what": "one cell of amorphous Y₀.₆Zr₀.₄O₁.₇", "formula": "Y22Zr15O63", "method": "Quenched from the melt with the learned potential PET-MAD, which also gave the vibrations, and relaxed with its cell in r²SCAN (our DFT code). The gap with vibrations is from one snapshot, so its difference from the gap at rest is noisy. A gap is at Γ. It passes over one filled level for every 20 anions, and up to as many empty ones that are spread over fewer than ten atoms. The optical permittivity is from r²SCAN in VASP.", "check_against_measurements": {"summary": "Barriers for holes were compared with 18 photoemission values from three groups, mostly of simple oxides on GaN. A change of insulator within one group's values was 0.63 eV off, against 1.03 eV for predicting no change, but among the metal oxides alone it was hardly better than predicting no change. Barriers for electrons failed the same check (1.6 eV off, no better than no change), and oxynitrides, the interface's own dipole and the other properties are unchecked.", "properties": {"barrier for holes": {"bar": "missed, with an error in a change of 0.63 eV, where 0.5 was allowed and predicting no change gives 1.03", "least_change_taken_as_resolved": "0.65 eV"}}, "failed": {"barrier for electrons": "an error in a change of 1.63 eV, against a bar of 0.50 and 1.60 for predicting no change"}}, "known_limit": "Against 12 measured cases on GaN and SiC, ten of this method's conduction edges were within about 0.8 eV, as often high as low. MgO's was about 3 eV too low, and that of an oxide of Al and Ti 1.5 eV too high. So a change in the barrier for electrons between insulators was no better than predicting none.", "caveats": ["By our own rule, a cell is partly crystallised if its cations' strongest Bragg peak is over half a perfect crystal's. Glassy ones have 0.15 to 0.4 of it, and some lie between.", "The hybrid's gaps of these glasses can miss those of real films by about 2 eV either way. Silica's is 9.9 eV against a measured 8.9 (Afanas'ev and Stesmans, 2000), and MgO's barriers on GaN are 2.3 eV for holes and 0.1 for electrons, against a measured 1.2 and 2.8 (Supardan and colleagues, 2019)."], "quench_ps": 13.8, "partly_crystallised": false, "density_g_cm3": 5.28, "optical_permittivity_zz": 4.179, "gap_ev": {"r2scan": 4.072, "hse06": 5.128, "dielectric_dependent_pbe0": 5.793, "dielectric_dependent_pbe0_with_vibrations": 5.563}, "cations": {"Y": {"anions_around": 6.955, "median_bond_angstrom": 2.316}, "Zr": {"anions_around": 6.2, "median_bond_angstrom": 2.119}}, "largest_force_left_ev_angstrom": 0.041, "structure_from_learned_potential": {"lattice_angstrom": [[11.128, 0.0, 0.0], [0.0, 11.128, 0.0], [0.0, 0.0, 11.128]], "sites_fractional": [["Y", 0.7905, 0.4741, 0.0765], ["Y", 0.4856, 0.8539, 0.565], ["Y", 0.2846, 0.2856, 0.3168], ["Zr", 0.1198, 0.5053, 0.8577], ["Zr", 0.1344, 0.7214, 0.1564], ["O", 0.4317, 0.2977, 0.9796], ["O", 0.7499, 0.3164, 0.9531], ["Y", 0.348, 0.4666, 0.0731], ["O", 0.2044, 0.3856, 0.963], ["O", 0.099, 0.8904, 0.8093], ["O", 0.6934, 0.173, 0.7001], ["O", 0.8078, 0.6177, 0.4843], ["O", 0.9885, 0.7387, 0.6201], ["Y", 0.6308, 0.0782, 0.3314], ["O", 0.9776, 0.4124, 0.9663], ["O", 0.6108, 0.0515, 0.9456], ["O", 0.3296, 0.8787, 0.4362], ["O", 0.7682, 0.6819, 0.7038], ["Zr", 0.6355, 0.7149, 0.8275], ["O", 0.2973, 0.1916, 0.4994], ["Zr", 0.0272, 0.0437, 0.7296], ["O", 0.0424, 0.5222, 0.5194], ["Y", 0.6442, 0.5202, 0.5874], ["O", 0.8726, 0.0931, 0.8787], ["Y", 0.939, 0.7984, 0.8707], ["O", 0.0189, 0.8365, 0.0513], ["Zr", 0.9254, 0.5642, 0.6542], ["Y", 0.9014, 0.2951, 0.8195], ["O", 0.6295, 0.3259, 0.4778], ["O", 0.1915, 0.6185, 0.0155], ["O", 0.3511, 0.8652, 0.7381], ["O", 0.95, 0.1953, 0.644], ["O", 0.793, 0.4182, 0.6747], ["O", 0.2684, 0.4299, 0.4583], ["O", 0.1207, 0.9826, 0.5898], ["Zr", 0.3511, 0.5697, 0.3924], ["Y", 0.915, 0.2109, 0.3055], ["O", 0.8627, 0.9353, 0.6983], ["O", 0.989, 0.6678, 0.2403], ["O", 0.184, 0.4299, 0.2029], ["Y", 0.4758, 0.2088, 0.5756], ["O", 0.0251, 0.4198, 0.7251], ["O", 0.7938, 0.1219, 0.4338], ["O", 0.4227, 0.1354, 0.749], ["O", 0.1019, 0.1694, 0.8342], ["Y", 0.9081, 0.8595, 0.2306], ["Y", 0.1529, 0.0172, 0.0941], ["Zr", 0.0819, 0.3274, 0.098], ["O", 0.7493, 0.8422, 0.9134], ["O", 0.5391, 0.5566, 0.4176], ["Y", 0.9322, 0.518, 0.3552], ["O", 0.2178, 0.6419, 0.7699], ["O", 0.1074, 0.9054, 0.2589], ["Y", 0.6328, 0.8629, 0.087], ["O", 0.7146, 0.2421, 0.2188], ["O", 0.9058, 0.3422, 0.4507], ["O", 0.7634, 0.993, 0.1797], ["O", 0.6853, 0.5723, 0.9223], ["O", 0.6526, 0.7983, 0.4707], ["Zr", 0.3704, 0.5394, 0.7065], ["Zr", 0.8284, 0.8099, 0.5562], ["Zr", 0.451, 0.9833, 0.8379], ["O", 0.5065, 0.4106, 0.6952], ["O", 0.5136, 0.9762, 0.1942], ["O", 0.2307, 0.2094, 0.1113], ["O", 0.413, 0.5591, 0.8922], ["Y", 0.5777, 0.3993, 0.895], ["Zr", 0.3673, 0.8655, 0.2559], ["Y", 0.2831, 0.2346, 0.857], ["Zr", 0.7266, 0.0229, 0.7909], ["O", 0.5283, 0.6572, 0.687], ["O", 0.7351, 0.5094, 0.2764], ["O", 0.5011, 0.8104, 0.9377], ["O", 0.973, 0.6149, 0.8333], ["O", 0.3278, 0.0408, 0.958], ["O", 0.2757, 0.8398, 0.092], ["O", 0.4114, 0.4438, 0.2618], ["O", 0.7514, 0.7402, 0.1878], ["O", 0.2532, 0.3983, 0.728], ["Y", 0.3131, 0.7463, 0.9154], ["Y", 0.1804, 0.7958, 0.637], ["Y", 0.1128, 0.3406, 0.5578], ["Zr", 0.7878, 0.2508, 0.5558], ["O", 0.2721, 0.687, 0.278], ["O", 0.5961, 0.9074, 0.7273], ["O", 0.5327, 0.0395, 0.4981], ["O", 0.9345, 0.3855, 0.2001], ["O", 0.9842, 0.1538, 0.1178], ["O", 0.2989, 0.0413, 0.2426], ["Y", 0.4263, 0.1371, 0.1076], ["Y", 0.7837, 0.1431, 0.0538], ["O", 0.893, 0.883, 0.4178], ["Y", 0.1912, 0.0328, 0.4171], ["O", 0.5871, 0.4368, 0.1028], ["Zr", 0.5901, 0.3819, 0.2778], ["Zr", 0.6591, 0.6777, 0.3301], ["O", 0.1019, 0.2075, 0.3655], ["O", 0.4839, 0.2222, 0.2836], ["O", 0.3326, 0.6536, 0.5569], ["O", 0.5137, 0.7467, 0.2452]]}, "structure_after_r2scan": {"lattice_angstrom": [[11.146, 0.101, -0.178], [0.101, 10.858, -0.182], [-0.178, -0.182, 11.265]], "sites_fractional": [["Y", 0.779, 0.4935, 0.0842], ["Y", 0.4735, 0.8466, 0.5679], ["Y", 0.2979, 0.2761, 0.324], ["Zr", 0.1302, 0.5094, 0.8505], ["Zr", 0.1467, 0.6832, 0.1598], ["O", 0.4331, 0.2876, 0.977], ["O", 0.7551, 0.3192, 0.9543], ["Y", 0.361, 0.4688, 0.062], ["O", 0.2079, 0.3847, 0.9597], ["O", 0.0996, 0.8829, 0.8237], ["O", 0.6904, 0.176, 0.6924], ["O", 0.813, 0.5995, 0.4928], ["O", 0.9779, 0.7445, 0.6013], ["Y", 0.6393, 0.0762, 0.328], ["O", 0.9821, 0.4315, 0.9626], ["O", 0.6112, 0.0597, 0.939], ["O", 0.3199, 0.8806, 0.4324], ["O", 0.7672, 0.6813, 0.7052], ["Zr", 0.6312, 0.7154, 0.8305], ["O", 0.3096, 0.1869, 0.505], ["Zr", 0.0225, 0.0368, 0.7325], ["O", 0.059, 0.5299, 0.5264], ["Y", 0.6445, 0.5267, 0.5833], ["O", 0.8731, 0.0876, 0.8792], ["Y", 0.9362, 0.8024, 0.8905], ["O", 0.0192, 0.8239, 0.0705], ["Zr", 0.9268, 0.5595, 0.6514], ["Y", 0.9042, 0.2988, 0.8222], ["O", 0.6344, 0.3122, 0.4707], ["O", 0.203, 0.6296, 0.9935], ["O", 0.3447, 0.8718, 0.7303], ["O", 0.9436, 0.1851, 0.6505], ["O", 0.7952, 0.4175, 0.6739], ["O", 0.2829, 0.4302, 0.4589], ["O", 0.1177, 0.975, 0.5946], ["Zr", 0.3643, 0.5671, 0.3901], ["Y", 0.9318, 0.2016, 0.3037], ["O", 0.8552, 0.9343, 0.6961], ["O", 0.0135, 0.6846, 0.2739], ["O", 0.17, 0.4906, 0.1797], ["Y", 0.4936, 0.2032, 0.5803], ["O", 0.0278, 0.4144, 0.7224], ["O", 0.8111, 0.1114, 0.4267], ["O", 0.429, 0.1367, 0.7491], ["O", 0.0987, 0.1688, 0.8348], ["Y", 0.9058, 0.8549, 0.2347], ["Y", 0.1355, 0.0301, 0.1195], ["Zr", 0.0793, 0.3478, 0.0942], ["O", 0.7458, 0.8428, 0.9171], ["O", 0.5481, 0.5412, 0.4031], ["Y", 0.9432, 0.5198, 0.3612], ["O", 0.2261, 0.6464, 0.7637], ["O", 0.04, 0.0014, 0.2842], ["Y", 0.632, 0.8526, 0.0878], ["O", 0.7219, 0.242, 0.2212], ["O", 0.9125, 0.3422, 0.4548], ["O", 0.761, 0.9868, 0.1719], ["O", 0.6816, 0.5696, 0.919], ["O", 0.6288, 0.7448, 0.5074], ["Zr", 0.3776, 0.537, 0.7087], ["Zr", 0.8074, 0.799, 0.5658], ["Zr", 0.4554, 0.9816, 0.8362], ["O", 0.5114, 0.4028, 0.6833], ["O", 0.5089, 0.9773, 0.1854], ["O", 0.2294, 0.2268, 0.1288], ["O", 0.4228, 0.5314, 0.8844], ["Y", 0.5785, 0.3872, 0.8859], ["Zr", 0.3731, 0.8702, 0.26], ["Y", 0.2813, 0.2318, 0.848], ["Zr", 0.7229, 0.0292, 0.7886], ["O", 0.5249, 0.6513, 0.6954], ["O", 0.7411, 0.5062, 0.2812], ["O", 0.4917, 0.8098, 0.9348], ["O", 0.9847, 0.6268, 0.8198], ["O", 0.3234, 0.0292, 0.9531], ["O", 0.2547, 0.8447, 0.1147], ["O", 0.4037, 0.4353, 0.2531], ["O", 0.7576, 0.712, 0.1646], ["O", 0.2554, 0.3945, 0.7258], ["Y", 0.2719, 0.7966, 0.9114], ["Y", 0.1753, 0.7779, 0.6216], ["Y", 0.1294, 0.3452, 0.5574], ["Zr", 0.7967, 0.2486, 0.5493], ["O", 0.2926, 0.6886, 0.2743], ["O", 0.5944, 0.9041, 0.7283], ["O", 0.545, 0.0241, 0.4887], ["O", 0.9404, 0.3961, 0.2018], ["O", 0.9829, 0.1734, 0.1047], ["O", 0.29, 0.0455, 0.2546], ["Y", 0.4186, 0.1361, 0.104], ["Y", 0.7817, 0.1465, 0.0535], ["O", 0.7965, 0.8243, 0.3876], ["Y", 0.1885, 0.041, 0.4307], ["O", 0.5839, 0.4412, 0.1031], ["Zr", 0.5927, 0.3812, 0.2762], ["Zr", 0.6762, 0.6803, 0.3342], ["O", 0.1136, 0.2332, 0.379], ["O", 0.491, 0.2167, 0.2784], ["O", 0.3405, 0.6601, 0.5511], ["O", 0.5305, 0.7578, 0.2556]]}, "run_times": ["r²SCAN and HSE06 on the channel's crystal in our DFT code (4 atoms): 11 s on 16 vCPUs (Intel Xeon).", "melt, quench and vibrations of the glass with PET-MAD, 6 runs (100 atoms): 1,414 to 1,990 s each on 4 vCPUs (AMD EPYC).", "r²SCAN relaxation of the glass in our DFT code, 6 runs (100 atoms): 198 to 527 s each on 16 vCPUs (AMD EPYC, Intel Xeon).", "levels of the glass in our DFT code, once with HSE06 and twice with dielectric-dependent PBE0, 6 runs (100 atoms): 188 to 588 s each on 16 vCPUs (AMD EPYC, Intel Xeon).", "melt and quench of the insulator on the channel with PET-MAD, 10 runs (285 atoms): 1,338 to 1,732 s each on 16 vCPUs (AMD EPYC, Intel Xeon).", "r²SCAN relaxation of the stack in our DFT code, 10 runs (375 atoms): 435 to 827 s each on 16 vCPUs (AMD EPYC, Intel Xeon)."]}